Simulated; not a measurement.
{"formula": "La3MgCu2", "space_group": "P4/mmm", "property": "optical response and colour of a metal", "method": {"name": "r²SCAN", "program": "dft", "known_error": "In our tests on 21 metals, its reflectance near 633 nm missed the measured one by 4 percentage points in the median, but by 19 to 28 in copper, TiN and AuAl₂, and in an earlier test by 38 in VN."}, "notes": ["The spectrum is that of independent particles, without local fields or spin–orbit coupling. The free electrons' damping isn't calculated, but taken as 0.1 eV. The transitions between bands are smeared by 0.1 eV, and their lifetimes, which would smooth peaks and dips, are left out.", "A reflectance is a flat surface's at normal incidence, and the colour is that of its mirror reflection in daylight. They and ε are means over polarisations. The film is free-standing and has that mean ε, and the sunlight is AM1.5G. The sphere is far smaller than the wavelength, and a value for a range is a mean over photon energy. The dip is the lowest clear local minimum from 390 to 750 nm, and its place is only rough.", "r²SCAN puts the filled d bands of Cu too high, so any transitions from them begin too low, in a true metal by some tenths of an eV. r²SCAN misplaces the f levels of La, so the transitions from or to them are unreliable.", "The lowest plasmon is taken as the first energy at which ε₁ rises through zero with an ε₂ under 2, or under 5 if that zero is sharp. The strongest peak of energy loss can lie far higher. Over 8 eV ε₁ often grazes zero, so the plasmon can be many eV wide, and another zero could have counted. Its energy hasn't been tested against measurement."], "structure": {"cell": {"a": 3.681, "c": 11.807}, "sites": [["La", "1a", 0, 0, 0], ["La", "2g", 0, 0, 0.3006], ["Mg", "1d", 0.5, 0.5, 0.5], ["Cu", "2h", 0.5, 0.5, 0.1578]], "relaxed_in": "r²SCAN", "starting_structure": "a calculated one from the Alexandria database"}, "values": {"unscreened_plasma_energy_of_free_electrons_eV": 3.96, "least_unscreened_plasma_energy_over_polarisations_eV": 3.19, "polarisation_of_plasmon_and_onset": "across c", "lowest_plasmon_eV": 10.85, "interband_onset_eV": null, "reflectance_percent": {"450 nm": 57, "550 nm": 54, "633 nm": 59, "650 nm": 60}, "permittivity_at_633_nm": {"ε1": -6.3, "ε2": 16}, "dip_in_reflectance": {"wavelength_nm": 560, "reflectance_percent": 54}, "interband_ε2": {"0.5 eV": 66, "0.75 eV": 37, "1 eV": 28, "1.25 eV": 24, "1.5 eV": 23, "2 eV": 15, "3 eV": 8.0, "5 eV": 6.3}, "plasmonic_quality_−ε1/ε2_at_633_nm": 0.4, "colour_CIELAB": {"L*": 79, "a*": 2, "b*": -1, "C*": 2}, "sunlight_absorbed_by_an_opaque_piece_percent": 39, "daylight_through_a_10_nm_film_percent": 29, "width_of_hyperbolic_range_eV": 0.0, "absorption_of_a_small_sphere_in_water_um2_per_um3": {"400 to 700 nm": 23, "700 to 1350 nm": 6.0}, "mean_interband_ε2_from_800_to_2500_nm": 32}, "ground_state": {"method": "r²SCAN", "program": "dft", "energy_above_hull_meV_per_atom": 42, "magnetic_order": "none"}, "notes_on_the_results": {"notes": ["The free electrons' plasma energy is 3.96 eV (4.3 across c and 3.2 along c). The plasmon is given for light polarised across c, where the crystal conducts best. With the transitions between bands, the lowest plasmon lies at 10.85 eV, where that polarisation's ε₁ rises through zero and ε₂, with the free electrons' part, is 0.43.", "For light polarised across c, the ε₂ of the transitions between bands is already over 1 at 0.3 eV, the lowest energy that is looked at, so no onset is given. A clear window, in which it stays under 1 just above the plasmon, is looked for only where the plasmon lies under 5 eV.", "The absorption of a small sphere of it in water has no strong, clear peak between 0.5 and 5 eV, but rises to 84 μm² per μm³ by 5 eV. The sphere's plasmon needs ε₁ near −3.5 and a small ε₂."]}, "run_times": {"this_property": ["r²SCAN single point with independent-particle optics (6 atoms, 392 k-points, 124 bands, k·p interpolation between the k-points): 89 s on 4 vCPUs (AMD EPYC)."]}}